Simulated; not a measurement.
{"formula": "In2(C2O4)3·6H2O", "space_group": "P2_1/c", "property": "effective masses", "method": {"name": "r²SCAN+rVV10 without spin–orbit coupling or phonons, as the bare bands' conductivity masses, averaged over each edge's carriers at 300 K", "program": "The DFT code and BoltzTraP2 26.3.1"}, "notes": ["The layers lie in the bc plane.", "A carrier's mass is the harmonic mean over directions.", "The distance to the next band is the least at one k-point, among the states within 0.1 eV of the edge.", "A density-of-states mass gives the effective density of states at 300 K, and can lie under the conductivity mass where a band isn't parabolic.", "Coordinates of k are in the reciprocal axes of the conventional cell.", "The remaining notes are on the crystal's structure and ground state.", "The gap in r²SCAN+rVV10 is typically 20 to 30% too narrow, by our tests."], "caution": "Some of these results are doubtful; see the notes after them.", "structure": {"cell": {"a": 10.247, "b": 6.369, "c": 11.061, "beta": 96.48}, "sites": [["In", "4e", 0.2379, 0.1447, 0.0283], ["H", "4e", 0.0936, 0.7055, 0.547], ["H", "4e", 0.1376, 0.6271, 0.6807], ["H", "4e", 0.2298, 0.5284, 0.919], ["H", "4e", 0.3763, 0.0698, 0.4211], ["H", "4e", 0.4137, 0.5839, 0.1102], ["H", "4e", 0.5094, 0.6593, 0.2238], ["C", "4e", 0.0126, 0.16, 0.6508], ["C", "4e", 0.1309, 0.1682, 0.7507], ["C", "4e", 0.4723, 0.5593, 0.4425], ["O", "4e", 0.0372, 0.2159, 0.546], ["O", "4e", 0.0965, 0.6035, 0.8222], ["O", "4e", 0.1094, 0.1064, 0.854], ["O", "4e", 0.1698, 0.6478, 0.6002], ["O", "4e", 0.2363, 0.2392, 0.72], ["O", "4e", 0.2998, 0.048, 0.4701], ["O", "4e", 0.351, 0.5604, 0.4149], ["O", "4e", 0.4454, 0.1495, 0.1163], ["O", "4e", 0.497, 0.652, 0.1349]], "relaxed_in": "r²SCAN+rVV10", "starting_structure": "a calculated one from the Materials Project"}, "values": {"electron_mass_mₑ": 7.1, "electron_masses_by_direction_mₑ": {"along b": 3.9, "at 21° from [10−1]": 9.4, "at 17° from [101]": 17}, "electron_mass_within_layers_mₑ": 6.1, "electron_density_of_states_mass_mₑ": 5.8, "effective_density_of_conduction_states_at_300_K_per_cm3": 3.5e+20, "conduction_bottom_at": "zone-boundary point k = (0.5, 0, 0)", "distance_to_the_next_conduction_band_eV": 0.0, "hole_mass_mₑ": 15, "hole_masses_by_direction_mₑ": {"at 10° from a": 7.2, "at 10° from the normal to the ab plane": 26, "along b": 37}, "hole_mass_within_layers_mₑ": 28, "hole_density_of_states_mass_mₑ": 14, "effective_density_of_valence_states_at_300_K_per_cm3": 1.3e+21, "valence_top_at": "zone-boundary point k = (0, 0.5, 0.5)", "distance_to_the_next_valence_band_eV": 0.0}, "ground_state": {"method": "r²SCAN+rVV10", "program": "dft", "energy_above_hull_meV_per_atom": 24, "magnetic_order": "none"}, "notes_on_the_results": {"notes": ["Two bands meet at the valence top, to within 5 meV."], "on_the_method": {"known_error": "We have no test on bands as narrow as its electrons' and holes', whose masses depend strongly on the functional, and whose real carriers often hop as small polarons."}}, "run_times": {"this_property": ["r²SCAN+rVV10 single point with band energies, 5 runs (76 atoms, 12 k-points): from 22 s (bands at 28 k-points) to 85 s (bands at 320 k-points) on 16 vCPUs (AMD EPYC), summing to 4.9 min.", "BoltzTraP2, band interpolation and Boltzmann transport (76 atoms, 16 bands, 230 irreducible k-points): 4 s on 4 vCPUs (AMD EPYC).", "Together these used 78 vCPU-minutes."]}}